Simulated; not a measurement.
{"formula": "SiC", "crystal": "4H-SiC", "space_group": "P6_3mc", "property": "how much a point defect lowers the lattice thermal conductivity", "of": {"defect": "Cd on C's site", "site": "2b (0.3333, 0.6667, 0.4381)", "charge": 0, "unpaired_electrons": 2, "guest's_distance_from_that_site_in_r²SCAN_Å": 0.08, "masses_amu": {"Cd": 112.4, "C": 12.0}, "1e20_per_cm3_as_percent_of_the_atoms": 0.1}, "series": ["Defects on C's site in 4H-SiC, at a charge of 0, as scatterers of heat", "Cd on C's site in 4H-SiC, at each charge, as a scatterer of heat", "Cd on C's site in different crystals, at a charge of 0, as a scatterer of heat"], "method": {"programs": "VASP 6.6.1 for the forces, phono3py 4.13 for three-phonon scattering and the Boltzmann equation, FourPhonon 1.3 for four-phonon scattering, and our own scripts for the sum over the three lowest branches, isotope scattering (by Tamura's formula), relaxations, force constants and T-matrix", "steps": ["The defect's spin and starting structure were taken from a separate search of ours in VASP, among several structures. By that search's energies in r²SCAN, set against HSE06's band edges, this is its stable charge for Fermi levels from 1.97 to 2.75 eV above the valence-band top, in a gap of 3.14 eV.", "It was relaxed in r²SCAN in supercells of 72 and 256 sites, and from r²SCAN's structure in HSE06 and in PBEsol in 72, each at that method's own lattice constants, with its spin held. Since one k-point can distort a defect in the small supercell, r²SCAN relaxed it there with 3 symmetric ones, and the force that one alone then leaves was taken out of the other two methods' relaxations. Its distances and stretching constants are given for the large supercell in r²SCAN, and for the small one in the other two. ", "In each of those, force constants were calculated for the guest and its first neighbours, and for any far-moved or spin-bearing atoms and their neighbours, by moves of ±0.02 Å, with symmetry used for equivalent atoms. HSE06 and PBEsol take the change from the small supercell to the large one from r²SCAN. Further out, to about 8 Å, the change in the force constants comes from the defect's strain and the pure crystal's third-order constants.", "Each phonon's rate of scattering is the T-matrix's, which holds to all orders for one defect in an endless crystal (after Mingo and others, 2010). It's averaged over the defect's orientations, multiplied by the concentration, and added to the phonon's other rates. A rate that is given for a frequency is a weighted mean over the phonons within about 12% of it, each scaled to it as the fourth power (or within about 20% and as the square, for the pure crystal's). So near a sharp resonance it can be far from the rate at that very frequency. Mass and bonds interfere, so their separate parts don't add up to the whole. A resonance here is a frequency at which one scattering channel's phase shift rises through an odd multiple of π/2, where that channel scatters as strongly as it can. It may be sharp or very broad, and is counted only if the shift goes on by at least 0.1π before it falls back. The shifts are found with the crystal's spectrum smoothed over about 0.2% of its highest frequency, so a resonance that needs a sharper feature of that spectrum, such as a flat band's edge, isn't counted. In 200 tests on coarser grids of frequencies and wavevectors, 96% gave the same result within 3%. In the others the lowest resonance moved by up to 60%, or was found on only one grid.", "The pure crystal was relaxed in each method, at 0 K and with no thermal expansion. HSE06's was relaxed in r²SCAN with the hybrid's change in the forces and stress added, as found in a supercell of 72 atoms.", "Its harmonic force constants come from moving each atom by ±0.02 Å, in r²SCAN in a supercell of 256 atoms. HSE06's and PBEsol's are those, plus the method's own difference from r²SCAN in 72 atoms. Each supercell has one k-point, away from Γ, and a cutoff of 420 eV. The dipoles' long-range part has VASP's Born charges in PBEsol, and the electronic permittivity in r²SCAN from our DFT code. It's multiplied by 1.02 in HSE06 and 0.92 in PBEsol, as fitted to their distant force constants.", "Its third- and fourth-order constants were fitted to the forces in small, randomly shaken supercells, in r²SCAN and in PBEsol. HSE06 has no fit of its own. It takes r²SCAN's, with the third order multiplied by 1.03, the ratio of the two methods' cubic forces in one shaken supercell.", "The conductivity is the lattice's alone, with three-phonon, four-phonon and natural isotope scattering, and is a mean over directions unless one is named. Relaxation times were summed over a mesh of 3,703 wavevectors, except in the three lowest branches, which our own script summed over 6,000 distinct ones that crowd towards Γ. There the three- and four-phonon rates are interpolated, with the three-phonon ones near Γ calculated on meshes two and four times as fine. For longer waves than were calculated, both are taken to fall as the square of the frequency. What the full solution of the Boltzmann equation adds to the relaxation times' result was taken from a mesh of 1,125 wavevectors, and the tunnelling between branches was added."], "known_error": "This method missed our pass mark against measurements at 300 K. For 11 impurities that give few free carriers, r²SCAN's added thermal resistivity is typically off by a factor of 1.6, either way, where the mark was 1.5. The worst three are off by 2.5 to 3, and the conductivity itself typically by 22%. Of 21 pairs of their samples that differ clearly, 15 are in the right order. A twelfth impurity gave no result. The change in the force constants is cut off beyond the nearest atoms, in every method alike. Against r²SCAN's own forces for a frozen sound wave, on ten dopants, that put the bonds' part of the scattering off by about 10% in the middle of the acoustic band, and by a typical factor of 1.5 (2.7 at worst) at the lowest frequencies tested, either way. Against published calculations of 12 defects, r²SCAN's added resistivity is within 40% for nine. For three shallow dopants it's about two to four times smaller than theirs, which we haven't explained."}, "results": {"r²SCAN": {"mean_conductivity_at_300_K_W_per_m_K": {"pure": 412, "1e17 per cm³": 408, "1e18 per cm³": 383, "1e19 per cm³": 278, "1e20 per cm³": 111, "1e21 per cm³": 31.6}, "defects_per_cm3_that_lower_it_by": {"a tenth": 1.6e+18, "half": 2.6e+19}, "with_1e20_defects_per_cm3": {"fall_at_300_K_percent": 73, "added_thermal_resistivity_at_300_K_m_K_per_kW": 6.6, "conductivity_at_300_K_with_part_of_the_scattering_W_per_m_K": {"the change of mass alone": 150, "the change of the bonds alone": 160}, "other_conductivities_W_per_m_K": {"across c, at 300 K": {"pure": 438, "with_defects": 114}, "along c, at 300 K": {"pure": 360, "with_defects": 107}, "at 200 K": {"pure": 898, "with_defects": 157}, "at 400 K": {"pure": 260, "with_defects": 90.9}, "at 600 K": {"pure": 150, "with_defects": 69.2}, "with boundaries that limit free paths to 20 nm, at 300 K": {"pure": 32.1, "with_defects": 22.3}, "with boundaries that limit free paths to 100 nm, at 300 K": {"pure": 93.8, "with_defects": 42.6}, "with boundaries that limit free paths to 1000 nm, at 300 K": {"pure": 233, "with_defects": 63.9}}, "below_which_half_of_the_heat_is_carried_by_relaxation_times_at_300_K": {"frequency_THz": {"pure": 5.1}, "free_path_nm": {"pure": 700}}, "mean_scattering_rates_of_phonons_at_300_K_per_ns": {"2 THz": {"by_the_defects": 5.0, "by_their_mass_alone": 1.2, "by_their_bonds_alone": 0.73, "in_the_pure_crystal": 1.9}, "3 THz": {"by_the_defects": 640, "by_their_mass_alone": 8.9, "by_their_bonds_alone": 4.4, "in_the_pure_crystal": 6.6}, "4 THz": {"by_the_defects": 76, "by_their_mass_alone": 61, "by_their_bonds_alone": 22, "in_the_pure_crystal": 6.6}, "6 THz": {"by_the_defects": 130, "by_their_mass_alone": 340, "by_their_bonds_alone": 290, "in_the_pure_crystal": 22}, "8 THz": {"by_the_defects": 200, "by_their_mass_alone": 82, "by_their_bonds_alone": 200, "in_the_pure_crystal": 30}, "12 THz": {"by_the_defects": 160, "by_their_mass_alone": 75, "by_their_bonds_alone": 150, "in_the_pure_crystal": 100}}}, "lowest_resonance": {"frequency_THz": 2.8}, "the_guest's_neighbours": [{"to": "1 Si", "distance_Å": 2.25, "stretching_constant_eV_per_Å2": 15.2}, {"to": "3 Si", "distance_Å": 2.29, "stretching_constant_eV_per_Å2": 12.5}], "C's_neighbours_in_the_pure_crystal": [{"to": "3 Si", "distance_Å": 1.88, "stretching_constant_eV_per_Å2": 10.3}, {"to": "1 Si", "distance_Å": 1.89, "stretching_constant_eV_per_Å2": 9.6}], "principal_stiffnesses_against_moving_that_atom_alone_eV_per_Å2": {"Cd": [17.1, 17.1, 22.7], "C in the pure crystal": [25.0, 25.5, 25.5]}}, "HSE06": {"mean_conductivity_at_300_K_W_per_m_K": {"pure": 454, "1e17 per cm³": 449, "1e18 per cm³": 421, "1e19 per cm³": 300, "1e20 per cm³": 117, "1e21 per cm³": 32.9}, "defects_per_cm3_that_lower_it_by": {"a tenth": 1.5e+18, "half": 2.4e+19}, "with_1e20_defects_per_cm3": {"fall_at_300_K_percent": 74, "added_thermal_resistivity_at_300_K_m_K_per_kW": 6.4, "conductivity_at_300_K_with_part_of_the_scattering_W_per_m_K": {"the change of mass alone": 157, "the change of the bonds alone": 169}, "other_conductivities_W_per_m_K": {"across c, at 300 K": {"pure": 482, "with_defects": 119}, "along c, at 300 K": {"pure": 396, "with_defects": 112}, "at 200 K": {"pure": 973, "with_defects": 162}, "at 400 K": {"pure": 287, "with_defects": 96.1}, "at 600 K": {"pure": 165, "with_defects": 73.7}, "with boundaries that limit free paths to 20 nm, at 300 K": {"pure": 33.0, "with_defects": 22.8}, "with boundaries that limit free paths to 100 nm, at 300 K": {"pure": 98.2, "with_defects": 44.2}, "with boundaries that limit free paths to 1000 nm, at 300 K": {"pure": 251, "with_defects": 66.7}}, "below_which_half_of_the_heat_is_carried_by_relaxation_times_at_300_K": {"frequency_THz": {"pure": 5.1}, "free_path_nm": {"pure": 820}}, "mean_scattering_rates_of_phonons_at_300_K_per_ns": {"2 THz": {"by_the_defects": 5.2, "by_their_mass_alone": 1.2, "by_their_bonds_alone": 0.7, "in_the_pure_crystal": 1.8}, "3 THz": {"by_the_defects": 600, "by_their_mass_alone": 8.9, "by_their_bonds_alone": 4.2, "in_the_pure_crystal": 6.0}, "4 THz": {"by_the_defects": 70, "by_their_mass_alone": 60, "by_their_bonds_alone": 21, "in_the_pure_crystal": 5.9}, "6 THz": {"by_the_defects": 120, "by_their_mass_alone": 330, "by_their_bonds_alone": 280, "in_the_pure_crystal": 20}, "8 THz": {"by_the_defects": 190, "by_their_mass_alone": 82, "by_their_bonds_alone": 200, "in_the_pure_crystal": 30}, "12 THz": {"by_the_defects": 160, "by_their_mass_alone": 74, "by_their_bonds_alone": 150, "in_the_pure_crystal": 91}}}, "lowest_resonance": {"frequency_THz": 2.8}, "the_guest's_neighbours": [{"to": "1 Si", "distance_Å": 2.25, "stretching_constant_eV_per_Å2": 15.7}, {"to": "3 Si", "distance_Å": 2.28, "stretching_constant_eV_per_Å2": 12.8}], "C's_neighbours_in_the_pure_crystal": [{"to": "3 Si", "distance_Å": 1.88, "stretching_constant_eV_per_Å2": 10.8}, {"to": "1 Si", "distance_Å": 1.89, "stretching_constant_eV_per_Å2": 10.1}], "principal_stiffnesses_against_moving_that_atom_alone_eV_per_Å2": {"Cd": [16.8, 16.8, 23.0], "C in the pure crystal": [25.8, 26.3, 26.3]}}, "PBEsol": {"mean_conductivity_at_300_K_W_per_m_K": {"pure": 415, "1e17 per cm³": 410, "1e18 per cm³": 386, "1e19 per cm³": 280, "1e20 per cm³": 109, "1e21 per cm³": 30.7}, "defects_per_cm3_that_lower_it_by": {"a tenth": 1.6e+18, "half": 2.5e+19}, "with_1e20_defects_per_cm3": {"fall_at_300_K_percent": 74, "added_thermal_resistivity_at_300_K_m_K_per_kW": 6.7, "conductivity_at_300_K_with_part_of_the_scattering_W_per_m_K": {"the change of mass alone": 145, "the change of the bonds alone": 149}, "other_conductivities_W_per_m_K": {"across c, at 300 K": {"pure": 440, "with_defects": 112}, "along c, at 300 K": {"pure": 363, "with_defects": 104}, "at 200 K": {"pure": 888, "with_defects": 150}, "at 400 K": {"pure": 262, "with_defects": 90.3}, "at 600 K": {"pure": 151, "with_defects": 69.1}, "with boundaries that limit free paths to 20 nm, at 300 K": {"pure": 31.6, "with_defects": 22.2}, "with boundaries that limit free paths to 100 nm, at 300 K": {"pure": 92.0, "with_defects": 42.9}, "with boundaries that limit free paths to 1000 nm, at 300 K": {"pure": 230, "with_defects": 65.4}}, "below_which_half_of_the_heat_is_carried_by_relaxation_times_at_300_K": {"frequency_THz": {"pure": 4.9}, "free_path_nm": {"pure": 850}}, "mean_scattering_rates_of_phonons_at_300_K_per_ns": {"2 THz": {"by_the_defects": 16, "by_their_mass_alone": 1.4, "by_their_bonds_alone": 0.88, "in_the_pure_crystal": 2.2}, "3 THz": {"by_the_defects": 340, "by_their_mass_alone": 11, "by_their_bonds_alone": 6.0, "in_the_pure_crystal": 6.0}, "4 THz": {"by_the_defects": 39, "by_their_mass_alone": 86, "by_their_bonds_alone": 78, "in_the_pure_crystal": 5.8}, "6 THz": {"by_the_defects": 140, "by_their_mass_alone": 240, "by_their_bonds_alone": 170, "in_the_pure_crystal": 23}, "8 THz": {"by_the_defects": 180, "by_their_mass_alone": 72, "by_their_bonds_alone": 180, "in_the_pure_crystal": 35}, "12 THz": {"by_the_defects": 170, "by_their_mass_alone": 81, "by_their_bonds_alone": 160, "in_the_pure_crystal": 100}}}, "lowest_resonance": {"frequency_THz": 2.4}, "the_guest's_neighbours": [{"to": "1 Si", "distance_Å": 2.27, "stretching_constant_eV_per_Å2": 13.8}, {"to": "3 Si", "distance_Å": 2.3, "stretching_constant_eV_per_Å2": 11.5}], "C's_neighbours_in_the_pure_crystal": [{"to": "3 Si", "distance_Å": 1.88, "stretching_constant_eV_per_Å2": 10.4}, {"to": "1 Si", "distance_Å": 1.9, "stretching_constant_eV_per_Å2": 9.7}], "principal_stiffnesses_against_moving_that_atom_alone_eV_per_Å2": {"Cd": [15.0, 15.4, 20.1], "C in the pure crystal": [23.9, 24.5, 24.5]}}}, "agreement": "At 300 K, 1e20 of these defects per cm³ lower the mean conductivity by 73% in r²SCAN, 74% in HSE06 and 74% in PBEsol. So the methods agree closely on the added resistivity, whose largest value is 1.06 times the smallest. Beside that of the C that it replaces, the guest's mean stiffness is 25% lower in r²SCAN, 28% lower in HSE06 and 31% lower in PBEsol. In every method the changes of mass and of the bonds scatter about equally. The lowest resonance is at 2.8 THz in r²SCAN, 2.8 THz in HSE06 and 2.4 THz in PBEsol.", "structure": {"host": {"cell_in_Å": {"r²SCAN": {"a": 3.076, "c": 10.071}, "HSE06": {"a": 3.069, "c": 10.048}, "PBEsol": {"a": 3.079, "c": 10.08}}, "sites_in_r²SCAN": [["Si", "2a", 0.0, 0.0, 0.0], ["Si", "2b", 0.3333, 0.6667, 0.25], ["C", "2a", 0.0, 0.0, 0.1874], ["C", "2b", 0.3333, 0.6667, 0.4381]], "starting_structure": "a calculated one from the Alexandria database"}, "the_guest's_place_in_r²SCAN_as_fractions_of_the_cell": [0.333, 0.667, 0.43], "nearby_atoms_in_r²SCAN_in_Å_from_the_guest_with_x_along_a_and_y_in_the_plane_of_a_and_b": [["Cd", 0.0, 0.0, 0.0], ["Si", 0.0, 0.0, -2.25], ["Si", 0.0, -2.11, 0.87], ["Si", -1.83, 1.06, 0.87], ["Si", 1.83, 1.06, 0.87], ["C", -1.57, 2.72, 0.07], ["C", 1.57, -2.72, 0.07], ["C", 3.14, 0.0, 0.07], ["C", 1.57, 2.72, 0.07], ["C", -3.14, 0.0, 0.07], ["C", -1.57, -2.72, 0.07], ["C", 0.0, -1.85, -2.57], ["C", -1.6, 0.93, -2.57], ["C", 1.6, 0.92, -2.57], ["C", 0.0, -1.83, 2.7], ["C", -1.58, 0.92, 2.7], ["C", 1.58, 0.91, 2.7]]}, "notes": {"on all the methods": ["These values are for this defect alone, spread at random, with no clusters or precipitates. The higher concentrations may be far more than the crystal can dissolve.", "Scattering by the defect's spin, or by its hopping between equivalent distortions, is left out.", "In r²SCAN the defect has less symmetry in the small supercell than in the large one. So where HSE06 and PBEsol split neighbours or stiffnesses that are alike in r²SCAN, that's probably their small supercell's doing.", "Spin–orbit coupling is left out.", "In r²SCAN, the added resistivity at 1e20 per cm³ changes by 4.9% without the finest mesh of wavevectors, by relaxation times.", "In the small supercell, one k-point leaves a force of up to 0.22 eV/Å in r²SCAN on the structure that was relaxed with several. So the defect feels its periodic images strongly there, and the other methods' differences from r²SCAN are less sure.", "The pure crystal's own force constants and scattering rates were calculated once beforehand, in 392 core-hours, which the runs below leave out."]}, "run_times": ["r²SCAN relaxation in VASP, 3 runs (72 to 256 atoms): 749 to 4,940 s each on 32 vCPUs (AMD EPYC, Intel Xeon).", "r²SCAN relaxation in VASP (72 atoms): 120 s on 16 vCPUs (AMD EPYC).", "r²SCAN force constants in VASP, 3 runs (72 atoms): 389 to 1,659 s each on 16 vCPUs (AMD EPYC, Intel Xeon).", "the change in the force constants, and the supercell's stability, 4 runs: 2 s each on 4 vCPUs (AMD EPYC).", "r²SCAN force constants in VASP, 6 runs (256 atoms): 2,831 to 4,730 s each on 32 vCPUs (AMD EPYC, Intel Xeon).", "the T-matrix, and the Boltzmann equation in phono3py, 3 runs: 268 to 434 s each on 16 vCPUs (AMD EPYC, Intel Xeon).", "the scattering's phase shifts, for any resonances, 3 runs: 75 to 116 s each on 16 vCPUs (AMD EPYC).", "HSE06 relaxation in VASP (72 atoms): 573 s on 16 vCPUs (AMD EPYC).", "HSE06 single point, with the orbitals' phases, in VASP (72 atoms): 291 s on 16 vCPUs (Intel Xeon).", "HSE06 force constants in VASP, 6 runs (72 atoms): 1,285 to 2,614 s each on 16 vCPUs (AMD EPYC, Intel Xeon).", "PBEsol relaxation in VASP (72 atoms): 415 s on 16 vCPUs (AMD EPYC).", "PBEsol force constants in VASP (72 atoms): 2,508 s on 16 vCPUs (AMD EPYC)."]}